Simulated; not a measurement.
{"formula": "Ba2Au4GaSi3", "space_group": "P-4m2", "property": "plasma frequency and Fermi velocity", "method": {"name": "r²SCAN", "program": "The DFT code and BoltzTraP2 26.3.1", "known_error": "In our tests on 28 metals, its plasma frequencies missed the measured ones by 13% in the median and were mostly too high, most of all in the magnets Fe and FeSn, at 1.7 and 2.6 times the measured."}, "notes": ["BoltzTraP2 interpolated the bands from 605 irreducible k-points. The sums over the Fermi surface are at 300 K, without spin–orbit coupling. The plasma frequency is Drude's, unscreened. All electrons are taken to have one mean free path λ, which isn't calculated. Correlations that make electrons heavier are left out."], "values": {"plasma_frequency_eV": 4.92, "rms_fermi_velocity_1e5_m_per_s": 6.84, "resistivity_times_mean_free_path_1e-16_ohm_m2": 14.3, "lowest_plasma_frequency_eV": 4.04, "highest_plasma_frequency_eV": 5.3, "resistivity_times_mean_free_path_along_best_axis_1e-16_ohm_m2": 12.0, "resistivity_times_mean_free_path_along_worst_axis_1e-16_ohm_m2": 22.7}, "structure": {"cell": {"a": 4.54, "c": 10.483}, "sites": [["Ba", "2g", 0, 0.5, 0.2494], ["Au", "1a", 0, 0, 0], ["Au", "1b", 0.5, 0.5, 0], ["Au", "2g", 0, 0.5, 0.6268], ["Ga", "1c", 0.5, 0.5, 0.5], ["Si", "1d", 0, 0, 0.5], ["Si", "2g", 0, 0.5, 0.8756]], "relaxed_in": "r²SCAN", "starting_structure": "a calculated one from the Alexandria database"}, "ground_state": {"method": "r²SCAN", "program": "dft", "energy_above_hull_meV_per_atom": 41, "magnetic_order": "none"}, "notes_on_the_results": {"notes": ["The plasma frequency is 5.30 eV in the ab plane and 4.04 along c, with a root mean square of 4.92. On their own k-mesh, these sums have 0.43 states per eV and atom at the Fermi level.", "The resistivity times λ is 12.0 × 10⁻¹⁶ Ω m² in the ab plane and 22.7 along c, with a harmonic mean of 14.3."]}, "run_times": {"this_property": ["r²SCAN single point with band energies (10 atoms, 196 k-points, bands at 50 k-points): 25 s on 4 vCPUs (AMD EPYC).", "r²SCAN single point with band energies, 6 runs (10 atoms, 196 k-points): from 14 s (bands at 105 k-points) to 33 s (bands at 320 k-points) on 16 vCPUs (AMD EPYC), summing to 2.5 min.", "BoltzTraP2, band interpolation and Boltzmann transport, 4 runs (10 atoms, 6 bands): from 7 s (252 irreducible k-points) to 13 s (605 irreducible k-points) on 4 vCPUs (AMD EPYC), summing to 39 s.", "Together these used 44 vCPU-minutes."]}}